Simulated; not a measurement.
{"film": "amorphous Ga–Zn oxide (Ga:Zn = 1:1)", "defect": "one added H", "series": "Added H atoms in amorphous Ga–Zn oxide (Ga:Zn = 1:1), from site to site", "method": "Plane-wave PAW DFT in our DFT code, at the one k-point (¼, ¼, ¼) and at the film's own fixed lattice. r²SCAN found the structures, with the middle of a smooth cutoff at 330 eV in the searches and then at 540 eV. HSE06, DD-PBE0 and HISS are single points at those structures, at 510 eV. DD-PBE0 has 1/ε∞ = 0.306 of exact exchange, by the film's calculated ε∞, and HISS is a double range-separated hybrid. An even number of electrons was relaxed without spin, and then tested for a lower magnetic state in r²SCAN, but in the hybrids only at saddles with a narrow gap. \"HSE06, relaxed\" is no single point, but has each structure converged again in HSE06. At each charge DFT relaxed starting structures about the site, and for a full shell that stayed there a learned potential proposed more. The lowest form at the site was taken, which needn't be the lowest in the cell. Where hops were searched, it then settled, step by step, into any lower minimum that it reaches with its electrons kept, either over less than 0.2 eV or, if that minimum is no hop away, by a way no higher than its lowest hop. Values are for the settled form unless they say otherwise. H was searched throughout one sphere, of radius 3.5 Å about an O, so its forms lie at different places. At +1 it's a hydroxyl. At −1 it was searched as H⁻ on metal, and separately as a hydroxyl beside two electrons that metals trap within 4.2 Å of the H, and a level takes the lower of those in each method unless it says otherwise. That second search mostly began by drawing two metals together as the O between them made way. It had no learned potential, hops or settling, so how fast its form arises is unknown, and charge 0 wasn't started from it. A formation energy has the Fermi level at the conduction edge, counts O from ½O₂ and H from ½H₂ at rest, and has Kumagai and Oba's correction for a charge's images. A level (q/q′) is the Fermi level at which those charges tie. Levels are counted from the same method's conduction edge in the perfect cell, with its atoms at rest, so a negative one is in the gap and a positive one in the band. That edge is at Γ, from a 2×2×2 mesh. Electrons that spread over more than a quarter of the atoms are the band's, and give no value. Atoms' shares and charges, lengths and harmonic wavenumbers are r²SCAN's. A free energy adds the ideal gas and three modes for each atom that comes or goes, and no other change in the film's vibrations or edges. To see whether the glass itself had relaxed, each full shell's form was undone, with any missing O put back in the best of up to 25 holes. A form one hop away wasn't, and may include such a gain. It's the end of one of the lowest few hops, and others may end lower. In, Ga and Zn count as bonded to O within 2.65, 2.35 and 2.5 Å, and to H within 2.45, 2.2 and 2.25. A bond to O is broken or made if it passes that by 0.15 Å on both sides. Coordinates are in Å from the O, the vacant site, the H or the middle of two H.", "film's_making": "The film is modelled by 8 cubic, periodic and stoichiometric cells of 162 atoms, with no surface and no hydrogen of their own. A learned potential cooled each from a melt, at 10 K/ps from 1,900 to 700 K, at no pressure. r²SCAN relaxed the cells to zero pressure, though a cube keeps a shear stress of about 1 GPa, and aged them: it put a vacancy (neutral, and +2) or a proton at each O, or a hydride beside each metal atom, relaxed, undid that and relaxed again, and kept any form that was over 0.04 eV lower with no O–O or metal–metal bond. A wider search can still find lower ones. A sputtered or ALD film isn't made so, and its structure may differ.", "known_errors": "At 34 sites r²SCAN's search was repeated with twice the effort and another seed. Of their 60 forms, 49 kept their energy within 0.05 eV. Seven came out lower, by up to 0.4 eV (about 30% of r²SCAN's gap), and four higher, by up to 0.75. Forms in five compositions were relaxed again in cells eight times as large, in r²SCAN at the lower cutoff and with no new search. Some bare vacancies then gave their electrons to the band, and fell by 0.4 to 1.5 eV (30% of r²SCAN's gap or more), so the small cell can hold forms that a film wouldn't. They were all three neutral ones whose filled level lay within 0.3 eV of the conduction edge, three of 13 from there to 0.7, and seven of nine at +1 within 0.6, but none of 13 deeper forms. With electrons kept at the defect, 39 levels moved by 0.05 eV (root mean square; 4% of that gap), and 81 formation energies by 0.06, but 20 others, in which more than five atoms move over 0.5 Å, by 0.18 (15%). At the same structures, 16 r²SCAN levels differed in VASP by 0.04 eV, and 40 formation energies by 0.07 (root mean squares; 3 and 5% of the gap). From each method's conduction edge, 29 levels lay on average 0.57 eV higher in r²SCAN than in the RPA with G₀W₀'s edge, and 0.40 higher in HSE06 (19 and 14% of G₀W₀'s gap). DD-PBE0's and HISS's differed from the RPA's by 2 and 5% of it (root mean squares), though their gaps are 17% wider. Those tests were made before the hydroxyl was searched at −1. With about twice the starts its energy stayed within 0.05 eV at 17 of 24 sites, fell at six, by up to 0.3 eV (about 25% of r²SCAN's gap), and rose at one, by 0.4. A site then also starts from the whole cell's other minima, which lowered about one in eight, by a median of 0.3 eV and up to 1.2. Others may be missed by as much. In cells eight times as large, 20 forms with two electrons trapped beside one H were relaxed again too. Five of the nine whose filled level lay over r²SCAN's conduction edge or within 0.3 eV of it gave them to the band, but none of 11 deeper ones. With their electrons kept, their levels moved by 0.05 eV (root mean square; 3% of r²SCAN's gap). With the hydroxyl, 13 r²SCAN levels differed in VASP by 0.02 eV (2% of the gap), and 11 lay on average 0.57 eV over the RPA's, HSE06's 0.36 over, DD-PBE0's 0.04 under and HISS's 0.06 over (19, 12, 1 and 2% of G₀W₀'s gap). The correction for images puts its whole charge at the H, which by a model of two point charges lowers its level by about 0.02 eV.", "lab_check": "We found no measured thermodynamic level or formation energy of this defect in an amorphous film, so those and their trends with composition are unchecked. r²SCAN and HSE06 make H a shallow donor in crystalline ZnO, In₂O₃ and β-Ga₂O₃, as H or muonium is observed to be, while DD-PBE0 and HISS put its (+1/−1) level 0.3 eV under β-Ga₂O₃'s conduction edge. In dense amorphous InGaZnO₄ each method makes the lowest H⁺ stabler than the lowest H⁻ up to the conduction edge, in all eight cells, and in HSE06 no neutral atom was stable at any of 58 sites, as measured carriers and muons imply. A hydroxyl beside two trapped electrons, which was searched after that check, is stabler than the cell's lowest H⁺ at the edge in one of them in DD-PBE0 and HISS, and in none in r²SCAN or HSE06. With no bar set, H⁻'s filled level there (at the 50 or so sites where it stood out from the valence band) was on average 27% shallower in HSE06 than a measured state that grows with H but may be OH's, and 3 to 6% deeper in HISS and DD-PBE0. Five of hydrogen's harmonic wavenumbers in crystalline ZnO and In₂O₃ were 5.3% from measured ones in r²SCAN (root mean square, with the stretches' anharmonicity taken out), which just misses our bar of 5%. HSE06's gap of amorphous InGaZnO₄ is 21% under measured ones, and DD-PBE0's and HISS's are 8 to 9% over.", "cell": {"atoms": "Ga36 Zn36 O90", "side_Å": 12.7, "film's_density_g/cm³": 5.17}, "site": "cell 5, site 85, an O that was chosen at random, apart from its cell's others", "cell's_gap_eV": {"r²SCAN": 1.92, "HSE06": 3.17, "DD-PBE0": 4.44, "HISS": 4.1, "HSE06, relaxed": 3.19}, "calculated_static_permittivity_in_the_correction": 10.8, "charges": [{"charge": "+1", "starting_structures": "56, of which 19 went to another place or bonding", "hydrogen_is": "a hydroxyl", "hydrogen": [{"nearest_O_Å": 1.011, "next_O_Å": 1.61, "between_those_O_Å": 2.61, "nearest_O's_metals": "Ga at 1.89 Å (4 O), Zn at 2.01 Å (4 O), Zn at 2.25 Å (4 O)", "Bader_charge_e": 0.63}], "from_the_chosen_site_Å": 1.71, "film's_change": {"furthest_move": "O by 0.62 Å", "move_over_0.5_Å": "1 O"}, "atoms_within_3.5_Å_xyz": "H 0.00 0.00 0.00; O -0.50 0.66 -0.59; O 0.95 -1.13 0.65; Ga -2.28 0.14 -0.23; Zn 0.62 2.32 -0.46; Zn 0.27 -0.37 -2.44; O -1.99 -0.99 1.13; Ga 2.56 -0.23 0.68; O 2.22 1.53 0.28; O -0.46 -2.01 -1.76; Ga 1.05 -2.46 -0.69; O 1.97 -1.30 -1.91; Zn 0.74 -1.60 2.59; O 0.77 1.35 -3.01; Ga -1.72 -2.82 1.04", "H's_wavenumbers_cm⁻¹": [2834, 1287, 1054], "formation_energy_eV": {"r²SCAN": -0.19, "HSE06": 0.07, "DD-PBE0": 0.59, "HISS": 0.41, "HSE06, relaxed": 0.09}, "of_which_the_images'_correction_in_r²SCAN_eV": 0.15}, {"charge": "0", "searched_without": "any start from the hydroxyl beside trapped electrons, which with one electron may be a form too, and the lowest", "starting_structures": "2, of which 1 gave electrons to the conduction band", "hydrogen_is": "H on metal", "hydrogen": [{"nearest_O_Å": 2.273, "its_metals": "Zn at 1.76 Å (4 O), Zn at 1.89 Å (4 O)", "Bader_charge_e": -0.18}], "from_the_chosen_site_Å": 3.53, "film's_change": {"furthest_move": "O by 0.57 Å", "move_over_0.5_Å": "2 O", "bonds_broken": "2 Zn–O", "bonds_made": "2 Zn–O"}, "formation_energy_eV": {"r²SCAN": 2.15, "HSE06": 2.51, "DD-PBE0": 2.6, "HISS": 2.75}}, {"charge": "−1", "searched_as": "H⁻ on metal", "starting_structures": "45, of which 7 went to another place or bonding and 3 gave electrons to the conduction band", "hydrogen_is": "H on metal", "hydrogen": [{"nearest_O_Å": 2.517, "its_metals": "Zn at 1.68 Å (4 O), Zn at 1.73 Å (4 O)", "Bader_charge_e": -0.43}], "from_the_chosen_site_Å": 3.3, "film's_change": {"furthest_move": "O by 0.88 Å", "move_over_0.5_Å": "4 O", "bonds_broken": "2 Zn–O", "bonds_made": "3 Zn–O"}, "atoms_within_3.5_Å_xyz": "H 0.00 0.00 0.00; Zn -0.44 0.23 -1.60; Zn 1.64 0.54 0.00; O 1.60 -0.61 -1.85; O -0.05 2.24 1.31; Ga -1.75 1.83 0.64; O -1.72 1.80 -1.18; O 1.92 0.32 1.97; O -2.66 0.38 1.26; Ga 1.66 -2.26 -1.06; O -1.62 -0.97 -2.50; O 1.82 -2.42 0.84; O 0.05 -3.10 -0.94; O 2.21 2.09 -1.18; Zn -0.11 -3.28 0.97; O -1.16 -2.27 2.30; Zn -1.91 -0.38 2.84", "H's_wavenumbers_cm⁻¹": [1380, 1196, 721], "highest_filled_Kohn–Sham_level_with_over_8%_on_H,_where_near_or_over_the_valence_edge_eV": {"r²SCAN": -1.65, "HSE06": -2.75, "DD-PBE0": -3.99, "HISS": -3.6}, "formation_energy_eV": {"r²SCAN": 0.53, "HSE06": 0.33, "DD-PBE0": -0.2, "HISS": 0.01}, "of_which_the_images'_correction_in_r²SCAN_eV": 0.11, "to_add_for_a_free_energy_eV": {"for its H, against 0.05 bar of H₂": {"100 °C": 0.32}}}, {"charge": "−1", "searched_as": "a hydroxyl beside two trapped electrons", "starting_structures": "85, of which 7 gave electrons to the conduction band, 12 went to another place or bonding and 5 trapped their charge elsewhere in the film", "hydrogen_is": "a hydroxyl", "hydrogen": [{"nearest_O_Å": 0.996, "next_O_Å": 1.59, "between_those_O_Å": 2.57, "nearest_O's_metals": "Ga at 1.83 Å (4 O), Zn at 1.95 Å (4 O)", "Bader_charge_e": 0.64}], "trapped_electrons": {"of_the_highest_filled_level": "Ga with 3 O has 27% (and gains 0.81 e), Zn with 3 O has 19% (and gains 0.33 e)", "closest_of_those_metals": "Ga–Zn at 2.36 Å, against 3.97 in the perfect film"}, "from_the_chosen_site_Å": 1.59, "film's_change": {"furthest_move": "O by 0.93 Å", "move_over_0.5_Å": "2 O, 1 Ga and 2 Zn", "bonds_broken": "2 Ga–O and 1 Zn–O", "bonds_made": "1 Zn–O"}, "atoms_within_3.5_Å_xyz": "H 0.00 0.00 0.00; O -0.90 0.34 0.25; O 1.43 -0.68 -0.04; Ga -1.68 1.14 -1.20; Zn -1.29 -0.15 2.10; Zn 1.21 -1.09 1.89; O -0.18 1.74 -2.11; Ga 1.47 -1.95 -1.42; O 0.01 -1.37 -2.49; O -0.71 -2.00 1.97; Ga 2.99 0.26 -0.03; Zn 0.99 2.80 -0.96; O 0.36 0.35 3.10; O 2.56 2.01 -0.31; Zn 0.78 0.26 -3.17; O 0.32 -3.26 -0.43; Ga -1.33 -3.12 0.54", "H's_wavenumbers_cm⁻¹": [3059, 1277, 818], "trapped_electrons'_Kohn–Sham_level_eV": {"r²SCAN": -0.52, "HSE06": -1.22, "DD-PBE0": -2.31, "HISS": -1.77, "HSE06, relaxed": -1.26}, "formation_energy_eV": {"r²SCAN": 0.65, "HSE06": 0.4, "DD-PBE0": -0.07, "HISS": 0.15, "HSE06, relaxed": 0.38}, "of_which_the_images'_correction_in_r²SCAN_eV": 0.09, "relaxed_at_+1,_in_r²SCAN_at_the_lower_cutoff": {"over_the_form_given_at_+1_eV": 0.24, "film's_furthest_atom_from_its_first_place_Å": 0.5}}], "level_(+1/−1)_from_the_conduction_edge_eV": {"r²SCAN": 0.36, "HSE06": 0.13, "DD-PBE0": -0.39, "HISS": -0.2}, "that_level_with_each_form_at_−1_eV": {"searched as H⁻ on metal": {"r²SCAN": 0.36, "HSE06": 0.13, "DD-PBE0": -0.39, "HISS": -0.2}, "searched as a hydroxyl beside two trapped electrons": {"r²SCAN": 0.42, "HSE06": 0.16, "DD-PBE0": -0.33, "HISS": -0.13, "HSE06, relaxed": 0.15}}, "stable_charge_at_the_conduction_edge,_before_any_hop": {"r²SCAN": "+1", "HSE06": "+1", "DD-PBE0": "−1", "HISS": "−1"}, "those_methods_agree_on_it": false, "notes": ["At charge 0, in relaxed HSE06, the electrons lie in the conduction band, so there is no value.", "At charge 0, the program warns of gap_may_close in relaxed HSE06.", "At charge 0, relaxing in HSE06 led to another structure, with a move of 1.6 Å, so that has no value.", "In the first form at −1, relaxing in HSE06 led to another structure, with a move of 0.6 Å, so that has no value."], "note_on_the_runs": "A run of rough relaxations has up to four, with the time of all and the steps of the longest.", "run_times": ["rough r²SCAN relaxations of a search, in our DFT code, 56 runs (162 to 163 atoms): 54 to 2,174 s each on 4 vCPUs (AMD EPYC, Intel Xeon).", "relaxations with a learned potential, and not DFT, 2 runs (163 atoms): 4 to 6 s each on one shared H100.", "r²SCAN relaxation and single point, in our DFT code, 6 runs (162 to 163 atoms): 141 to 377 s each on 8 vCPUs (AMD EPYC).", "single points in HSE06, DD-PBE0, HISS, with the search for lower states, in our DFT code, 5 runs (162 to 163 atoms): 37 to 93 s each on one H100.", "HSE06 relaxation and single point, in our DFT code, 5 runs (162 to 163 atoms): 21 to 63 s each on one H100.", "r²SCAN force constants by finite differences, in our DFT code, 3 runs (163 atoms): 165 to 767 s each on 8 vCPUs (AMD EPYC, Intel Xeon).", "the molecule H₂ in each method, in our DFT code (2 atoms): 50 s on one H200.", "single points in r²SCAN, HSE06, DD-PBE0, HISS, with the search for lower states, in our DFT code (162 atoms): 117 s on one H100.", "single points in HSE06, with the search for lower states, in our DFT code (162 atoms): 39 s on one H100."]}